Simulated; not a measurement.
{"formula": "LaFe3(BO3)4", "space_group": "R32", "property": "phonon spectrum", "method": {"name": "harmonic phonons by finite displacements in r²SCAN+U", "program": "The DFT code for the forces and phonopy 4.13 for the interpolation, with our own scripts for the force constants and sums", "known_error": "In our tests of r²SCAN on magnetic insulators, mostly with a U, the highest optical frequency at Γ, without any longitudinal shift, was typically 1% from the measured one and at worst 35% (17 crystals), and the entropy, which lacks the spins' part, up to 22% too low (4)."}, "notes": ["The force constants are from frozen waves at 4 distinct wavevectors, on a superlattice that is at least 12 Å across.", "The LO–TO splitting is from Born charges and ε∞ found by perturbation theory with PBEsol+U, on the crystal as relaxed in PBEsol+U, with a U of 3.5 eV on Fe, so the longitudinal modes and the highest frequency are less sure than the rest.", "The optical frequencies at Γ are without the shift of the longitudinal modes.", "The sums over the modes are given whether or not the crystal survives to each temperature, and leave out anharmonicity, thermal expansion and the spins' part.", "An instability between the calculated wavevectors could be missed, as could a weak one to a uniform strain.", "The Debye temperature is that of a Debye spectrum with the same mean frequency, and can lie far from the usual one, which rests on the sound waves.", "The dispersion's lines are in the reciprocal axes of the conventional cell, and run from Γ up to the wave that doubles the primitive cell. A point with * is interpolated, which is least sure for the lowest branches, and can make a real mode imaginary. At ζ = 0 the longitudinal modes have their shift for that direction.", "Wavevectors q are in the reciprocal axes of the conventional cell. After ≡ comes the shortest equivalent one.", "The remaining notes are on the crystal's structure and ground state.", "In our tests on oxides, the gap in r²SCAN with a U missed measured ones by 0.5 eV on average, and was about as often too wide as too narrow.", "r²SCAN+U can choose the wrong magnetic order, or give one to a crystal that really has none."], "values": {"has_imaginary_modes": false, "highest_frequency_cm-1": 1406, "optical_frequencies_at_gamma_cm-1": [23, 83, 83, 153, 153, 160, 172, 184, 184, 185, 201, 229, 229, 251, 251, 253, 267, 267, 285, 291, 306, 306, 345, 345, 351, 370, 370, 374, 374, 379, 427, 427, 464, 572, 572, 615, 615, 621, 628, 657, 657, 683, 731, 731, 742, 936, 968, 968, 989, 1184, 1184, 1216, 1216, 1225, 1288, 1308, 1308], "highest_longitudinal_frequency_at_gamma_cm-1": 1400, "frequencies_at_zone_boundary_cm-1": {"q = (1/2, 0, 1/2)": [41, 68, 103, 112, 120, 141, 148, 164, 180, 182, 189, 209, 215, 219, 230, 235, 240, 250, 261, 265, 279, 279, 307, 308, 317, 328, 340, 349, 359, 373, 377, 386, 391, 416, 443, 457, 575, 589, 603, 613, 619, 635, 653, 659, 715, 715, 739, 751, 939, 971, 976, 982, 1179, 1199, 1214, 1232, 1245, 1297, 1314, 1354], "q = (0, 1/2, 1) ≡ (1/2, 1/2, 0)": [48, 70, 99, 125, 132, 146, 157, 182, 182, 195, 198, 209, 224, 227, 239, 242, 250, 252, 267, 280, 280, 287, 294, 310, 327, 329, 335, 353, 354, 357, 371, 389, 396, 405, 422, 464, 583, 587, 598, 606, 619, 645, 653, 656, 686, 727, 741, 748, 944, 973, 973, 984, 1180, 1180, 1205, 1244, 1275, 1282, 1309, 1406], "q = (0, 0, 3/2) ≡ (0, 1, 1/2)": [90, 102, 102, 132, 132, 147, 147, 161, 189, 189, 190, 212, 225, 225, 247, 247, 260, 260, 275, 289, 289, 296, 306, 319, 319, 320, 326, 357, 357, 365, 365, 368, 374, 449, 449, 452, 578, 578, 582, 617, 617, 644, 653, 653, 703, 703, 740, 750, 943, 978, 980, 980, 1174, 1174, 1193, 1255, 1255, 1345, 1346, 1346]}, "dispersion_cm-1": {"(ζ, 0, 0)": {"ζ = 0": [0, 0, 0, 23, 83, 92, 153, 153, 160, 172, 184, 185, 186, 201, 229, 229, 251, 253, 258, 267, 272, 285, 291, 306, 325, 345, 346, 351, 370, 370, 374, 379, 425, 427, 464, 471, 572, 573, 615, 615, 621, 628, 657, 660, 683, 731, 733, 742, 936, 968, 969, 989, 1184, 1202, 1216, 1225, 1255, 1288, 1308, 1400], "ζ = 3/4*": [66, 84, 94, 112, 129, 149, 159, 168, 179, 196, 202, 222, 225, 228, 231, 241, 251, 254, 263, 271, 282, 289, 299, 311, 316, 327, 333, 349, 360, 362, 366, 380, 398, 416, 434, 468, 570, 585, 592, 610, 624, 645, 654, 659, 686, 727, 735, 755, 942, 973, 977, 982, 1173, 1185, 1203, 1248, 1263, 1287, 1329, 1392], "ζ = 3/2": [48, 70, 99, 125, 132, 146, 157, 182, 182, 195, 198, 209, 224, 227, 239, 242, 250, 252, 267, 280, 280, 287, 294, 310, 327, 329, 335, 353, 354, 357, 371, 389, 396, 405, 422, 464, 583, 587, 598, 606, 619, 645, 653, 656, 686, 727, 741, 748, 944, 973, 973, 984, 1180, 1180, 1205, 1244, 1275, 1282, 1309, 1406]}, "(ζ, ζ, 0)": {"ζ = 0": [0, 0, 0, 23, 83, 92, 153, 153, 160, 172, 184, 185, 186, 201, 229, 229, 251, 253, 258, 267, 272, 285, 291, 306, 325, 345, 346, 351, 370, 370, 374, 379, 425, 427, 464, 471, 572, 573, 615, 615, 621, 628, 657, 660, 683, 731, 733, 742, 936, 968, 969, 989, 1184, 1202, 1216, 1225, 1255, 1288, 1308, 1400], "ζ = 1/3*": [40, 68, 86, 113, 121, 139, 162, 174, 180, 189, 199, 204, 210, 226, 228, 241, 250, 254, 262, 273, 278, 287, 291, 310, 322, 328, 341, 348, 355, 362, 375, 388, 396, 421, 429, 466, 581, 589, 601, 609, 618, 639, 655, 657, 685, 728, 739, 746, 942, 972, 974, 984, 1180, 1185, 1208, 1240, 1270, 1284, 1310, 1404], "ζ = 1/2": [48, 70, 99, 125, 132, 146, 157, 182, 182, 195, 198, 209, 224, 227, 239, 242, 250, 252, 267, 280, 280, 287, 294, 310, 327, 329, 335, 353, 354, 357, 371, 389, 396, 405, 422, 464, 583, 587, 598, 606, 619, 645, 653, 656, 686, 727, 741, 748, 944, 973, 973, 984, 1180, 1180, 1205, 1244, 1275, 1282, 1309, 1406]}, "(0, 0, ζ)": {"ζ = 0": [0, 0, 0, 46, 83, 83, 153, 153, 172, 172, 184, 184, 190, 201, 229, 229, 251, 251, 266, 267, 267, 285, 306, 306, 317, 345, 345, 369, 370, 370, 374, 374, 427, 427, 439, 464, 572, 572, 615, 615, 621, 628, 657, 657, 721, 731, 731, 769, 936, 968, 968, 989, 1184, 1184, 1216, 1216, 1225, 1292, 1308, 1308], "ζ = 3/4*": [73, 92, 100, 102, 117, 156, 167, 175, 181, 190, 199, 200, 203, 227, 236, 240, 249, 251, 256, 266, 269, 296, 297, 301, 324, 331, 335, 352, 352, 357, 379, 384, 391, 420, 443, 464, 561, 585, 595, 613, 623, 645, 658, 659, 695, 729, 733, 767, 941, 970, 978, 982, 1173, 1185, 1209, 1238, 1256, 1281, 1328, 1370], "ζ = 3/2": [90, 102, 102, 132, 132, 147, 147, 161, 189, 189, 190, 212, 225, 225, 247, 247, 260, 260, 275, 289, 289, 296, 306, 319, 319, 320, 326, 357, 357, 365, 365, 368, 374, 449, 449, 452, 578, 578, 582, 617, 617, 644, 653, 653, 703, 703, 740, 750, 943, 978, 980, 980, 1174, 1174, 1193, 1255, 1255, 1345, 1346, 1346]}}, "density_of_states": {"bin_width_cm-1": 100, "percent_of_modes": [5, 14, 19, 17, 5, 4, 10, 6, 0, 7, 0, 4, 6, 3, 0]}, "mean_frequency_cm-1": 519, "mean_frequency_by_element_cm-1": {"La": 124, "Fe": 248, "B": 886, "O": 496}, "debye_temperature_of_the_mean_frequency_K": 995, "widest_gap_cm-1": 182, "branch_groups": [{"branches": 36, "range_cm-1": [0, 471], "kinetic_energy_percent": {"O": 60, "Fe": 24}}, {"branches": 8, "range_cm-1": [561, 660], "kinetic_energy_percent": {"O": 86, "B": 12}}, {"branches": 4, "range_cm-1": [683, 771], "kinetic_energy_percent": {"B": 67, "O": 33}}, {"branches": 1, "range_cm-1": [936, 944], "kinetic_energy_percent": {"O": 99}}, {"branches": 3, "range_cm-1": [967, 989], "kinetic_energy_percent": {"O": 99}}, {"branches": 5, "range_cm-1": [1171, 1275], "kinetic_energy_percent": {"B": 73, "O": 26}}, {"branches": 3, "range_cm-1": [1281, 1406], "kinetic_energy_percent": {"B": 72, "O": 28}}], "zero_point_energy_meV_per_atom": 96.4, "vibrational_free_energy_meV_per_atom": {"50 K": 96, "100 K": 95, "200 K": 88, "298 K": 76, "600 K": 5, "1000 K": -138}, "vibrational_entropy_J_per_K_mol_atoms": {"50 K": 0.9, "100 K": 3.5, "200 K": 9.8, "298 K": 15.4, "600 K": 28.5, "1000 K": 40.0}, "isochoric_heat_capacity_J_per_K_mol_atoms": {"50 K": 1.9, "100 K": 6.0, "200 K": 12.3, "298 K": 15.9, "600 K": 21.2, "1000 K": 23.4}, "isochoric_specific_heat_at_298_K_J_per_g_K": 0.588, "mean_on_site_force_constant_N_per_m": {"La": 190, "Fe": 248, "B": 599, "O": 325}, "rms_displacement_along_one_axis_at_298_K_Å": {"La": 0.089, "Fe": 0.069, "B": 0.073, "O": 0.09}, "rms_displacement_along_one_axis_at_0_K_Å": {"La": 0.037, "Fe": 0.039, "B": 0.052, "O": 0.057}, "rms_displacement_by_axis_at_298_K_Å": {"La": {"c": 0.09, "perpendicular to c": 0.088}, "Fe": {"c": 0.072, "perpendicular to c": 0.068}, "B": {"c": 0.081, "perpendicular to c": 0.069}, "O": {"c": 0.1, "perpendicular to c": 0.085}}}, "structure": {"cell": {"a": 9.643, "c": 7.686}, "sites": [["La", "3a", 0, 0, 0], ["Fe", "9d", 0.5507, 0, 0], ["B", "3b", 0, 0, 0.5], ["B", "9e", 0.4458, 0, 0.5], ["O", "9e", 0.5891, 0, 0.5], ["O", "9e", 0.8565, 0, 0.5], ["O", "18f", 0.026, 0.2163, 0.1879]], "relaxed_in": "r²SCAN+U (U = 2.5 eV on Fe)", "starting_structure": "a measured one from the Crystallography Open Database"}, "ground_state": {"method": "r²SCAN+U", "program": "dft", "energy_above_hull_meV_per_atom": 15, "magnetic_order": "antiferromagnetic"}, "notes_on_the_results": {"notes": ["The zone's boundary is listed only where a wave doubles the cell. The softest mode there has 65% of its kinetic energy on La, 22% on O and 11% on Fe. La moves furthest.", "The forces are those of its calculated antiferromagnetic order at 0 K."]}, "run_times": {"this_property": ["r²SCAN+U single point, 102 runs (spin-polarised): from 26 s (40 atoms, 4×4×4 k-mesh) to 96 s (80 atoms, 32 k-points) on 16 vCPUs (AMD EPYC), summing to 1.9 h.", "PBEsol+U single point (40 atoms, 3×3×3 k-mesh, spin-polarised): 14 s on 4 vCPUs (AMD EPYC).", "PBEsol+U single point (40 atoms, 108 k-points, spin-polarised): 19 s on 16 vCPUs (AMD EPYC).", "PBEsol+U relaxation (40 atoms, 3×3×3 k-mesh, spin-polarised, 6 steps): 24 s on 16 vCPUs (AMD EPYC).", "PBEsol+U single point with band energies, 3 runs (40 atoms, 108 k-points, spin-polarised): from 22 s (bands at 7 k-points) to 47 s (bands at 43 k-points) on 16 vCPUs (AMD EPYC), summing to 1.8 min.", "PBEsol+U DFPT permittivity and Born charges with their ground state (40 atoms, 50 k-points, 72-point k-mesh for the field's response in a reduced basis, spin-polarised): 9.3 min on 16 vCPUs (AMD EPYC).", "phonopy, phonon spectrum and thermal properties from given force constants (20 atoms): 5 s on 4 vCPUs (Intel Xeon).", "phonopy, phonon density of states from given force constants (20 atoms): 2 s on 4 vCPUs (Intel Xeon).", "phonopy, phonon dispersion from given force constants (20 atoms): 2 s on 4 vCPUs (Intel Xeon).", "Together these used 33 vCPU-hours."]}}